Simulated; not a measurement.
{"formula": "SrZn(CN2)2", "space_group": "Cmcm", "property": "Bader charges", "method": {"name": "r²SCAN, with Bader's analysis of the density", "program": "our DFT code", "known_error": "In our tests on over 100 crystals, our DFT code's and VASP's mean charges of an element differed by 0.01 e in the median, and by about 0.3 e at most, in perchlorates, where our DFT code's match a calculation with all the electrons."}, "notes": ["A Bader charge is not an oxidation state: in a salt it's usually smaller, and in an alloy it also counts how the atoms share the space.", "Our own script averages the atoms' charges, and gives any maximum of the density on a bond between two like atoms of a non-metal or metalloid to those atoms.", "The remaining notes are on the crystal's structure and ground state.", "The gap in r²SCAN is typically 20 to 30% too narrow, by our tests."], "structure": {"cell": {"a": 3.601, "b": 19.968, "c": 6.367}, "sites": [["Sr", "4c", 0, 0.3783, 0.25], ["Zn", "4c", 0, 0.1199, 0.25], ["C", "4a", 0, 0, 0], ["C", "4c", 0, 0.7289, 0.25], ["N", "4c", 0, 0.6659, 0.25], ["N", "4c", 0, 0.7889, 0.25], ["N", "8f", 0, 0.0613, 0.506]], "relaxed_in": "r²SCAN", "starting_structure": "a calculated one from the Open Quantum Materials Database"}, "values": {"mean_charges_e": {"Sr": 1.64, "Zn": 1.25, "C": 1.77, "N": -1.61}, "mean_basin_volumes_Å3": {"Sr": 17.5, "Zn": 11.6, "C": 7.1, "N": 17.7}}, "ground_state": {"method": "r²SCAN", "program": "our DFT code", "energy_above_hull_meV_per_atom": 0, "magnetic_order": "none"}, "run_times": {"this_property": ["Our DFT code, r²SCAN single point with Bader charges (16 atoms, 200 k-points): 15 s on 4 vCPUs (AMD EPYC)."]}}